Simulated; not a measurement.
{"formula": "WF6", "space_group": "Pnma", "property": "band gap", "method": {"name": "HSE06, without phonons or spin–orbit coupling, but for the values that name the coupling", "program": "dft", "known_error": "In our tests on crystals of molecules or rare-gas atoms, HSE06's gap was 2 to 4.6 eV narrower than our G₀W₀'s and 3.8 narrower than one measured band gap, though 0.3 above one edge of absorption."}, "notes": ["The change that spin–orbit coupling makes to the gap is from HSE06 made self-consistent with it."], "structure": {"cell": {"a": 9.209, "b": 8.42, "c": 4.88}, "sites": [["W", "4c", 0.127, 0.25, 0.0842], ["F", "4c", 0.0096, 0.25, 0.7797], ["F", "4c", 0.2439, 0.25, 0.3903], ["F", "8d", 0.0125, 0.096, 0.2414], ["F", "8d", 0.2413, 0.0956, 0.9289]], "relaxed_in": "r²SCAN+rVV10", "starting_structure": "a measured one from the Crystallography Open Database"}, "values": {"band_gap_eV": 6.99, "gap_type": "direct", "valence_top_at": "Γ", "conduction_bottom_at": "Γ", "least_direct_gap_eV": 6.99, "band_gap_with_spin_orbit_eV": 6.87, "least_direct_gap_with_spin_orbit_eV": 6.87}, "ground_state": {"method": "r²SCAN+rVV10", "program": "dft", "energy_above_hull_meV_per_atom": 0, "band_gap_eV": 5.56, "band_gap_with_spin_orbit_eV": 5.44, "magnetic_order": "none"}, "notes_on_the_results": {"notes": ["The remaining notes are on the crystal's structure and ground state.", "Its volume ends 6% smaller than in the measured structure from which it began. The calculation leaves out thermal and zero-point expansion."]}, "run_times": {"this_property": ["HSE06 single point with band energies (28 atoms, 16 k-points, bands at 4 k-points): 31 s on 16 vCPUs (AMD EPYC).", "HSE06 single point (28 atoms, 12 k-points): 10 s on 16 vCPUs (AMD EPYC).", "HSE06+SOC single point (28 atoms, 12 k-points): 2.6 min on 16 vCPUs (AMD EPYC).", "Together these used 52 vCPU-minutes."]}}